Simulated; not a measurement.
{"formula": "AcIClF", "space_group": "R3m", "property": "relaxed structure and formation energy", "method": {"name": "r²SCAN+rVV10", "program": "our DFT code", "known_error": "On layered crystals in our tests, it missed measured formation enthalpies by 0.08 eV per atom and volumes by 1.9% on average."}, "notes": ["The values with spin–orbit coupling rest on a further run, with no atom moved. All the others leave it out. In our tests on six compounds, our DFT code and VASP differed by 0.01 eV per atom on average in the coupling's effect on the formation energy.", "The hull is built from a list of measured and predicted phases of these elements, in the same method. Most of those were relaxed by a learned potential and then loosely by DFT, which in a few left the potential's cell as it was.", "The formation energy is relative to fcc Ac, solid I₂, Cl₂ molecules and F₂ molecules.", "Our list of phases has no other structure of this formula, so none was compared.", "Actinium has no stable isotope, so this crystal is radioactive.", "The gap of a halide in r²SCAN+rVV10 is typically 25 to 35% too narrow, by our tests.", "With spin–orbit coupling a gap in r²SCAN+rVV10 is usually too narrow, so it needn't be nearer the real one than the gap without."], "values": {"formation_energy_eV_per_atom": -3.14, "energy_above_hull_meV_per_atom": 21, "cohesive_energy_eV_per_atom": 5.01, "band_gap_eV": 4.11, "gap_is_direct": false, "least_direct_gap_eV": 4.14, "density_g_per_cm3": 5.78, "volume_Å3_per_atom": 29.31, "magnetic_order": "none", "formation_energy_with_spin_orbit_eV_per_atom": -3.129, "band_gap_with_spin_orbit_eV": 3.78, "least_direct_gap_with_spin_orbit_eV": 3.8, "dimensions_of_bonding": 2, "is_polar": true, "nearest_neighbours_Å": {"Ac–F": 2.53, "Ac–Cl": 3.05, "Ac–I": 3.43}, "neighbours": {"Ac": "3 F at 2.53 Å, 3 Cl at 3.05 Å and 3 I at 3.43 Å", "I": "3 Ac at 3.43 Å", "Cl": "3 Ac at 3.05 Å", "F": "3 Ac at 2.53 Å"}, "lowest_mixture_of_other_formulas": [{"formula": "AcIF2", "space_group": "P-3m1", "share_of_atoms": 0.5, "formation_energy_eV_per_atom": -3.731, "structure_is_by_analogy": true}, {"formula": "AcCl3", "space_group": "P6_3/m", "share_of_atoms": 0.333, "formation_energy_eV_per_atom": -2.962, "structure_is_from": "the Materials Project"}, {"formula": "AcI3", "space_group": "P6_3/m", "share_of_atoms": 0.167, "formation_energy_eV_per_atom": -1.845, "structure_is_by_analogy": true}], "energy_above_that_mixture_meV_per_atom": 21}, "structure": {"cell": {"a": 4.384, "c": 21.132}, "sites": [["Ac", "3a", 0, 0, 0], ["I", "3a", 0, 0, 0.2238], ["Cl", "3a", 0, 0, 0.4138], ["F", "3a", 0, 0, 0.6668]], "relaxed_in": "r²SCAN+rVV10", "before_relaxation": {"source": "a calculated one from the Alexandria database", "space_group": "R3m", "cell": {"a": 4.412, "c": 23.264}, "sites": [["Ac", "3a", 0, 0, 0], ["I", "3a", 0, 0, 0.2337], ["Cl", "3a", 0, 0, 0.4075], ["F", "3a", 0, 0, 0.6673]]}}, "notes_on_the_results": {"notes": ["DFT reaches this structure both by itself and after a learned potential has taken the relaxation's first steps. No distortion of lower symmetry was looked for, except any that an order of spins or orbitals brings, so the crystal may be unstable against one.", "Through its 3 I, 3 Cl and 3 F, Ac shares faces with 6 Ac.", "The strongest bonds, judged by their lengths, form layers, and the shortest contact between those is I–Cl at 3.95 Å.", "No moments survive from a start with parallel spins.", "The band gap is indirect, from Γ to the zone-boundary point k = (0, 0, 1.5). The least direct gap lies at the zone-boundary point k = (0, 0, 1.5). Here k is in the reciprocal axes of the conventional cell."]}, "run_times": {"relaxation_and_ground_state": ["The learned potential PET-MAD, first guess at the structure, which DFT may not use (4 atoms): 9 s on 4 vCPUs (Intel Xeon).", "Our DFT code, r²SCAN+rVV10 single point, 3 runs (4 atoms): from 9 s (49 k-points) to 19 s (75 k-points, spin-polarised) on 4 vCPUs (AMD EPYC), summing to 46 s.", "Our DFT code, r²SCAN+rVV10 relaxation, 4 runs (4 atoms): from 25 s (392 k-points, 2 steps) to 89 s (108 k-points, 12 steps) on 4 vCPUs (AMD EPYC), summing to 3.2 min.", "Our DFT code, r²SCAN+rVV10 single point with band energies, 3 runs (4 atoms, 108 k-points): from 10 s (bands at 14 k-points) to 13 s (bands at 68 k-points) on 4 vCPUs (AMD EPYC), summing to 34 s.", "Our DFT code, r²SCAN+rVV10+SOC single point with band energies (4 atoms, 49 k-points, bands at 10 k-points): 20 s on 4 vCPUs (AMD EPYC).", "Our DFT code, r²SCAN+rVV10+SOC single point with band energies (4 atoms, 49 k-points, with a search for the band edges over many further k-points): 16 s on 16 vCPUs (AMD EPYC).", "Together these used 24 vCPU-minutes."]}}